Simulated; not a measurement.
{"formula": "KZnPuTe3", "space_group": "Cmcm", "property": "refractive index and optical absorption", "method": {"name": "r²SCAN+rVV10 by independent particles, moved to HSE06's gap, without excitons, local fields, phonons or spin–orbit coupling", "program": "dft", "known_error": "We have no test on magnets, and in our tests on 54 other crystals with direct gaps over 1.2 eV, it missed the refractive index measured below the gap by 3% on average."}, "notes": ["Spin–orbit coupling, which is left out, splits a partly filled f shell, and may change the gap and this spectrum markedly.", "The onsets share the error of HSE06's gap. We have no test on such magnets, and in our tests on four magnetic dioxides of actinides HSE06 missed the measured gap by 0.3 eV on average.", "Coordinates of k are in the reciprocal axes of the conventional cell.", "The remaining notes are on the crystal's structure and ground state.", "A partly filled 5f shell has several states in r²SCAN, and a calculation can end in one that is up to 0.1 eV per atom above the lowest, with another gap and another ranking of the magnetic orders.", "r²SCAN+rVV10 can choose the wrong magnetic order, or give one to a crystal that really has none."], "caution": "Some of these results are doubtful; see the notes after them.", "values": {"refractive_index_at_long_wavelengths": 2.54, "electronic_permittivity": 6.44, "refractive_index_at_589_nm": 3.1, "refractive_index_at_589_nm_by_polarisation": {"along a": 3.6, "along b": 2.64, "along c": 2.99}, "birefringence_at_long_wavelengths": 0.206, "birefringence_at_589_nm": 0.961, "abbe_number": null, "onset_of_direct_absorption_at_1_per_μm_eV": 1.95, "onset_above_band_gap_eV": 0.36, "onset_of_direct_absorption_at_10_per_μm_eV": 2.16, "direct_absorption_at_589_nm_per_μm": 2.6, "efficiency_of_an_ideal_solar_cell_0.5_μm_thick_by_direct_absorption_percent": 19.3}, "structure": {"cell": {"a": 4.415, "b": 15.339, "c": 11.829}, "sites": [["K", "4c", 0, 0.2504, 0.25], ["Zn", "4c", 0, 0.5381, 0.25], ["Pu", "4a", 0, 0, 0], ["Te", "4c", 0, 0.9302, 0.25], ["Te", "8f", 0, 0.3649, 0.5663]], "relaxed_in": "r²SCAN+rVV10", "starting_structure": "a calculated one from the Alexandria database"}, "ground_state": {"method": "r²SCAN+rVV10", "program": "dft", "energy_above_hull_meV_per_atom": 9, "magnetic_order": "ferromagnetic", "kind_of_order_is_decided_in_this_method": false}, "notes_on_the_results": {"notes": ["Every transition is moved up by 1.05 eV, which makes the least direct gap 1.78 eV, as in HSE06. The band gap in HSE06 is 1.59 eV, and without phonons nothing is absorbed between the two.", "The transition across r²SCAN+rVV10's least direct gap, at the zone-boundary point k = (0.5, 0.5, 0), is forbidden or nearly so: its Kane energy 2|p|²/m is under 0.01 eV. The first transition at that point whose mean Kane energy is 1 eV or more lies 2.15 eV higher.", "Some polarisation reaches 1 per μm at 1.88 eV, and at 2.12 eV all of them do, a spread of 0.23 eV. By axis, it is first reached at 2.08 eV along a, 2.12 eV along b and 1.88 eV along c.", "Up to 9 eV, the mean ε₂, smoothed by 0.1 eV, has peaks of 2.9 at 2.3 eV, 10 at 5.3 eV and 8.1 at 7.4 eV.", "Light of 589 nm lies above the direct gap, so the index there is the real part of a complex one, which we haven't tested and which can change fast with the wavelength. The mean index doesn't rise from 656 nm to 486, where it is 2.85 and 2.68, so it has no Abbe number.", "Sunlight (AM1.5G) offers 25.8 mA/cm² above the band gap of 1.59 eV, of which a film 500 nm thick on a mirror, with no reflection at its front, absorbs 16.4 by direct transitions. With only the radiative loss of a perfect absorber with that gap, a film's efficiency would be 19.3%. That is as uncertain as the absorption near the edge.", "The shift exceeds the gap that it corrects, so the strength of the absorption near the edge is uncertain. Where that absorption is strong, the index is uncertain too, even at long wavelengths. In a magnet one shift for all transitions is crude, and those within an ion's own shell, which colour many such crystals, are missing. With Pu, spin–orbit coupling could lower the edge by anything from almost nothing to about 1.2 eV, and no value from this spectrum is corrected for that. If p, d or f levels of Pu and Te form a band edge, spin–orbit coupling mixes them, which can brighten a weak or forbidden transition, though not one that parity forbids, and can shrink the spread between polarisations. r²SCAN+rVV10 misplaces the f levels of Pu, so the transitions from or to them are unreliable.", "The remaining notes are on the crystal's structure and ground state.", "The ground state's moments on plutonium are the spins alone, without the orbital moments that spin–orbit coupling brings. The real moments on plutonium, and their order, may be quite different, or they may vanish.", "The magnetic order is undecided, since the lowest states are too close to rank with confidence.", "The gap depends on the order: in r²SCAN+rVV10 and on the same k-points, another state, with opposed spins and no net moment, has a gap that is 0.08 eV wider.", "In r²SCAN+rVV10, a gap as narrow as this crystal's is often half the real one, or less."]}, "run_times": {"this_property": ["HSE06 single point with band energies, 2 runs (12 atoms, 24 k-points, bands at 7 k-points, spin-polarised): 15 to 18 min each on 16 vCPUs (Intel Xeon).", "PBEsol+U single point, 2 runs (12 atoms, 10 k-points, spin-polarised): 35 to 93 s each on 4 vCPUs (Intel Xeon).", "PBEsol+U search for the lowest filling of the orbitals (12 atoms, 10 k-points, spin-polarised, light settings): 3.5 min on 4 vCPUs (Intel Xeon).", "r²SCAN+rVV10 single point with independent-particle optics, 2 runs (12 atoms, 120 k-points, spin-polarised): 3.3 min (1 k-point for the optics, 45 empty bands) and 22 min (93 empty bands, k·p interpolation between the k-points) on 16 vCPUs (Intel Xeon).", "Together these used 16 vCPU-hours."]}}